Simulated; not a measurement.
{"material": "amorphous Hf₈₃La₁₇ oxynitride with 31% N", "family": "amorphous high-κ oxides", "design": {"base": "Hf", "second": "La", "second_percent": 17, "third": null, "third_percent": 0, "fourth": null, "fourth_percent": 0, "nitrogen": 31}, "nominal_atomic_percent": {"Hf": 31.23, "La": 6.4, "N": 19.34, "O": 43.04}, "method": "The learned potential PET-MAD-S 1.6 cooled 6 melts of about 101 atoms (starting temperature 4400 to 4500 K) at 96 to 99 K/ps, with its pressure corrected to DFT's, to 45% of their starting temperature, and then to 300 K in a few ps. r²SCAN+rVV10 then relaxed each glass's atoms and volume at 0 K. Springs kept the hot anions from pairing. So fast a quench leaves more disorder than a real glass has, and the composition may really crystallise or unmix. VASP then calculated the cells in r²SCAN+rVV10 at one k-point, without spin. A cell counts as relaxed if no force is over 0.15 eV/Å. A learned potential proposes how the ions follow a strain or a field, and directions in which it slides are pinned. That can leave one cell's modulus a fifth too high. The moduli are Voigt's averages, an upper bound. Neighbours are counted within 1.32 times the cation's usual distance to its three nearest anions, and their means are over the cations. The mean bond length averages each kind of bond's median. The formation energy is from the elements' crystals and molecules, whose runs had their own cutoff and k-meshes, with no correction. The electrons' responses are plain r²SCAN's. The spectrum is of independent electrons on a finer mesh, with the empty bands raised by HSE06's shift. Tauc's line is fitted where α is 30,000 to 200,000 per cm, and no gap is given where it ends well below the cells' lowest transitions. The index is at 633 nm, from ε∞ in a finite field, with that spectrum's dispersion.", "check_against_measurements": {"summary": "Against measurements on dense films and bulk glasses of oxides and oxynitrides, this method's mean error, and its root-mean-square error in a change, were: density 1% low and 5% (45 cases); Young's modulus 18% low and 21% (29 cases); index 1% high and 3% (34 cases); dielectric constant κ 3% low and 37% (76 cases); Tauc gap 13% low and 23% (31 cases, and 1 with no value). Over amorphous materials of all sorts, they were 1% high and 2% for 50 bond lengths, and 1% high and 13% for 53 coordination numbers. No formation energy or thermal conductivity was compared.", "properties": {"density": {"bar": "met", "least_change_taken_as_resolved": "12%"}, "Young's modulus": {"bar": "missed, with an error in a change of 21% (23% among films), against a bar of 11% and 64% for predicting no change", "least_change_taken_as_resolved": "26%"}, "refractive index": {"bar": "missed, with an error in a change of 4.1% among films, against a bar of 3.5% and 19% for predicting no change", "least_change_taken_as_resolved": "7%"}, "dielectric constant κ": {"bar": "missed, with an error in a change of 37% (45% among films), against a bar of 15% and 90% for predicting no change", "least_change_taken_as_resolved": "57%"}, "Tauc gap": {"bar": "missed, with an error in a change of 23%, against a bar of 9% and 39% for predicting no change", "least_change_taken_as_resolved": "26%"}, "mean bond length": {"bar": "missed, with an error in a change of 2.7% among films, against a bar of 2% and 22% for predicting no change", "least_change_taken_as_resolved": "4%"}, "mean coordination number": {"bar": "missed, with an error in a change of 13% (15% among films), against a bar of 10% and 69% for predicting no change", "least_change_taken_as_resolved": "17%"}}}, "density_g_per_cm3": {"mean": 9.225, "standard_error": 0.113, "cells": 6}, "youngs_modulus_gpa": {"mean": 144.691, "standard_error": 8.017, "cells": 6}, "refractive_index": {"mean": 2.319, "standard_error": 0.026, "cells": 4}, "static_dielectric_constant": {"mean": 23.71, "standard_error": 0.973, "cells": 4}, "tauc_gap_ev": {"mean": 3.386, "standard_error": 0.106, "cells": 4}, "mean_coordination": {"mean": 6.145, "standard_error": 0.065, "cells": 6}, "mean_bond_length_angstrom": {"mean": 2.205, "standard_error": 0.008, "cells": 6}, "formation_energy_ev_per_atom": {"mean": -3.09, "standard_error": 0.008, "cells": 6}, "reuss_lower_bound_on_youngs_modulus_gpa": 134.342, "neighbours": {"Hf": {"N": {"number": 2.185, "median_distance_angstrom": 2.136}, "O": {"number": 3.704, "median_distance_angstrom": 2.113}}, "La": {"N": {"number": 1.41, "median_distance_angstrom": 2.591}, "O": {"number": 5.974, "median_distance_angstrom": 2.512}}, "N": {"Hf": {"number": 3.53, "median_distance_angstrom": 2.136}, "La": {"number": 0.47, "median_distance_angstrom": 2.591}}, "O": {"Hf": {"number": 2.682, "median_distance_angstrom": 2.113}, "La": {"number": 0.893, "median_distance_angstrom": 2.512}}}, "spectrum": {"note": "Near and below the gap it includes the defect states that so fast a quench leaves.", "photon_energy_ev": [2.4, 2.9, 3.4, 3.9, 4.4, 4.9, 5.4, 5.9, 6.4], "epsilon_2": [0.0, 0.0, 0.03, 0.42, 1.106, 2.158, 3.298, 4.104, 4.777]}, "notes_on_the_results": {"remarks": ["HSE06's highest filled and lowest empty levels at Γ, which may be a defect's, lie 3.45, 3.87, 3.50, 3.36 eV apart in the cells. It puts the six levels on each side of the gap 0.83 eV further apart, on average, than r²SCAN does.", "Tauc's line is fitted to the cells' mean r²SCAN spectrum of independent electrons, raised by that much, where α is 30,000 to 200,000 cm⁻¹. α first reaches 10,000 cm⁻¹ at 3.75 eV and 100,000 cm⁻¹ at 4.50 eV.", "The cells' own indices are 2.313, 2.259, 2.387, 2.315, and those cells' mean density is 9.193 g/cm³."]}, "run_times": ["melt and quench on the learned potential PET-MAD-S 1.6 (with VASP's single points, to correct its pressure), 6 runs (101 atoms): 7,270 to 12,261 s each on 4 vCPUs (AMD EPYC).", "r²SCAN+rVV10 relaxation in VASP, 6 runs (101 atoms): 963 to 2,124 s each on 16 vCPUs (AMD EPYC).", "r²SCAN response to a field in VASP, 4 runs (101 atoms): 2,807 to 7,170 s each on 16 vCPUs (AMD EPYC).", "r²SCAN+rVV10 force constants in VASP, 4 runs (101 atoms): 1,090 to 1,402 s each on 16 vCPUs (AMD EPYC).", "r²SCAN+rVV10 elastic constants in VASP, 6 runs (101 atoms): 1,760 to 4,126 s each on 16 vCPUs (AMD EPYC, Intel Xeon).", "HSE06 levels in VASP, 4 runs (101 atoms): 339 to 623 s each on 16 vCPUs (AMD EPYC, Intel Xeon).", "r²SCAN optical spectrum in VASP, 4 runs (101 atoms): 1,277 to 1,384 s each on 16 vCPUs (AMD EPYC)."]}